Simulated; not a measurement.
{"material": "amorphous SiO₂/largely crystalline HfO₂ with an oxide layer of 75% Ti and 25% Pm", "family": "dipole layers between amorphous silica and largely crystalline hafnia", "design": {"dopant": "Ti", "codopant": "Pm", "share": 25}, "added_cations_1e14_per_cm2": {"Pm": 1.81, "Ti": 5.44}, "method": "Learned potentials made this structure. NEP89 quenched the two films, and PET-MAD relaxed them, and then, with every mass set to 25 u, melted the middle of the stack at 5000 K, held it at 3200 K for 4.5 ps, cooled it to 1400 K in 9 ps and then to 100 K, and relaxed it. r²SCAN in our DFT code at 500 eV (PAW, Γ point, dipole correction) then relaxed it for up to 12 steps, towards 0.12 eV/Å. Atoms tagged 0 stayed where the potentials put them, and those tagged 2 moved as one body. The undoped stacks' and crystalline oxides' values were calculated beforehand in our DFT code, with the same PAW files. A threshold shift is the vacuum step of a blank, which is the same stack with a layer of HfO₂, less this stack's. The learned potential is poor for open 4f shells, so it melted La in place of Pm, and only the DFT relaxation tells the two apart. There Pm is trivalent, with its 4f electrons held in the core, so their levels are left out of the gap.", "check_against_measurements": "This method missed its check: for six elements, differences between mean shifts were 0.32 V off, where 0.25 was allowed and predicting no change gives 0.44. That supports a large change's direction, and not its size. The other quantities are unchecked. No measured shift was compared for Pm. Measured with Ti alone, in other stacks: about +0.25 V for 1 nm of its oxide (Maeng et al., Applied Physics Letters 96, 082905, 2010).", "limits": "There is no silicon channel, gate metal or fixed charge, and the layer was put at the interface by hand. The potentials have no explicit long-range electrostatics. PET-MAD's energies favour large dipoles more than r²SCAN's do, so it probably exaggerates differences between layers. The slab's free faces can set its gap. The melt's height is fixed by an assumed volume for each oxide, which the added thickness mostly repeats.", "note": "This is one small glass. Its step scatters from glass to glass by 0.6 to 1.2 V, depending on the layer, so only the mean of many is a prediction. A state's shares are as our DFT code divides it among the atoms, and another division would give other shares.", "caution": "Some of these results are doubtful; see the notes after them.", "zero_of_the_shifts": "The blank only adds HfO₂ to HfO₂, which should shift nothing, yet its vacuum step lies 0.26 ± 0.05 V from that of the stack with no layer, for an unknown cause. So the zero of these shifts is unsure by about that much, and those from the blank were mostly more negative than the measured ones. This layer's mean shift is negative from the blank and positive from the stack with no layer, so the calculation doesn't show which way it moves a threshold.", "threshold_shift_of_all_cells_V": {"mean": -0.133, "standard_error": 0.073, "cells": 127, "mean_from_the_stack_with_no_layer": 0.135}, "r2SCAN": {"vacuum_step_hafnia_less_silica_eV": -2.607, "slab_gap_eV": 2.991, "highest_filled_state_shares": {"O": 0.94, "Si": 0.02, "Hf": 0.0, "Ti": 0.03, "Pm": 0.01}, "lowest_empty_state_shares": {"O": 0.21, "Si": 0.0, "Hf": 0.05, "Ti": 0.74, "Pm": 0.0}, "threshold_shift_V": 1.6, "largest_force_left_eV_per_angstrom": 0.063, "dopants": {"Pm": {"effective_coordination_number": 6.56, "oxygen_bond_angstrom": 2.435, "share_of_its_oxygens_on_Si": 0.43, "share_of_its_oxygens_on_Hf": 0.5}, "Ti": {"effective_coordination_number": 4.07, "oxygen_bond_angstrom": 1.852, "share_of_its_oxygens_on_Si": 0.33, "share_of_its_oxygens_on_Hf": 0.46}}, "Si_O_Si_bridges": 39, "oxygens_on_one_Si": 18, "O_O_bonds": 0}, "structure_from_the_learned_potentials": {"cell_angstrom": [10.5, 10.5, 29.0], "elements": "O Si O Si O O O O O O Si O Si O O O O Si O Si O O O Si O O Si O O O O Si Si Si O O Si O Si O O O O O O O Si Si Si O Si O Si Si O Si O O O O Si O Si Si O O O O O O Si O O Hf O O Hf Hf Hf Hf O Hf O O Hf O Hf Hf Hf Hf O Hf O O O Hf O O Hf Hf O O O O O O O O O O O Hf Hf O O O O O Hf O Hf Hf O Hf Hf O O O Hf O O O O O O O Hf O O O O O O O O O Ti O O Ti Ti Pm O O Ti Ti O O Pm O O O O Ti O O O", "tags": "01110011101001001010010001100110000011100011000111010000011110111111101121121222211212222111122112211222212212121121222121121112222112111112121111111111111111111111111", "positions_angstrom": [[3.092, 1.121, 7.592], [2.058, 9.363, 10.722], [4.933, 5.741, 10.249], [7.478, 8.858, 11.163], [2.183, 6.984, 5.801], [3.866, 6.94, 7.841], [1.749, 2.111, 9.701], [8.096, 7.356, 11.183], [3.245, 10.197, 11.412], [9.058, 6.115, 8.51], [4.084, 0.645, 12.404], [5.565, 9.463, 7.434], [1.804, 0.98, 8.558], [0.21, 6.277, 10.621], [3.583, 2.873, 5.778], [0.832, 9.074, 6.439], [10.5, 1.258, 11.615], [8.568, 6.41, 7.0], [1.802, 10.06, 9.294], [7.041, 9.083, 7.995], [3.903, 4.361, 8.075], [2.359, 7.849, 10.303], [1.005, 6.893, 8.113], [4.42, 4.039, 6.561], [9.868, 6.897, 6.11], [6.175, 8.944, 12.078], [7.008, 9.889, 17.204], [9.535, 0.22, 5.431], [8.294, 2.97, 8.061], [9.944, 3.194, 9.998], [7.19, 2.15, 13.318], [8.001, 0.454, 5.964], [0.483, 0.132, 6.166], [3.167, 1.306, 5.987], [6.786, 10.088, 5.226], [8.024, 4.979, 6.377], [2.529, 3.399, 12.922], [5.822, 3.835, 11.842], [6.503, 2.362, 11.865], [7.524, 7.674, 7.242], [7.779, 2.079, 5.785], [0.487, 0.898, 7.613], [7.094, 9.075, 9.587], [7.793, 8.462, 20.146], [7.997, 10.326, 7.493], [5.934, 3.531, 6.767], [3.774, 6.914, 6.197], [8.361, 3.187, 9.688], [0.629, 2.498, 10.812], [4.472, 10.283, 13.725], [7.532, 3.424, 6.709], [8.447, 10.233, 17.881], [3.947, 5.738, 8.948], [5.308, 9.598, 5.837], [4.627, 8.132, 5.485], [0.841, 7.464, 6.589], [4.285, 0.281, 5.419], [7.508, 2.14, 10.586], [8.636, 9.878, 11.692], [0.716, 9.287, 11.612], [10.112, 10.303, 12.205], [4.343, 5.45, 5.733], [1.449, 6.663, 9.668], [4.962, 5.194, 11.829], [7.88, 4.612, 10.283], [1.303, 3.493, 11.882], [3.511, 4.687, 12.57], [2.504, 5.471, 9.662], [10.293, 10.315, 13.813], [1.712, 0.873, 5.354], [8.9, 4.387, 16.924], [0.626, 9.675, 18.143], [3.746, 3.14, 21.767], [9.37, 9.714, 19.547], [2.525, 5.036, 20.123], [8.947, 8.387, 23.722], [10.238, 10.44, 15.738], [10.244, 3.136, 23.35], [2.332, 8.388, 22.249], [4.996, 3.136, 23.351], [6.467, 10.136, 21.96], [6.62, 3.066, 19.287], [5.1, 1.864, 19.874], [8.996, 6.635, 21.764], [7.201, 2.206, 15.288], [8.947, 1.389, 23.722], [10.244, 6.635, 23.35], [10.245, 10.135, 23.351], [7.581, 1.386, 22.246], [1.644, 3.347, 16.416], [2.396, 7.918, 19.962], [4.458, 6.829, 19.697], [3.176, 10.134, 18.265], [8.996, 10.135, 21.764], [3.698, 8.389, 23.725], [8.2, 6.564, 19.442], [10.42, 1.036, 19.75], [3.697, 4.893, 23.726], [2.331, 4.889, 22.25], [3.364, 3.2, 19.548], [5.038, 8.538, 20.249], [0.888, 4.886, 23.772], [3.697, 1.389, 23.724], [8.947, 4.888, 23.723], [1.219, 6.638, 21.961], [5.553, 5.407, 16.244], [8.998, 3.136, 21.763], [6.14, 8.385, 23.77], [1.153, 3.022, 18.67], [6.469, 3.136, 21.961], [6.303, 2.755, 17.374], [4.995, 10.135, 23.351], [1.537, 0.951, 18.483], [10.106, 5.037, 19.858], [6.14, 1.386, 23.773], [7.022, 8.321, 16.81], [1.218, 3.136, 21.963], [1.218, 10.138, 21.962], [7.582, 4.886, 22.246], [7.901, 1.726, 20.122], [2.331, 1.388, 22.25], [1.006, 6.429, 19.615], [1.232, 6.835, 17.633], [7.581, 8.387, 22.247], [4.537, 10.4, 19.76], [3.066, 4.677, 16.663], [4.887, 4.351, 18.98], [3.746, 10.137, 21.766], [4.995, 6.635, 23.35], [6.468, 6.636, 21.959], [3.747, 6.639, 21.766], [3.352, 2.342, 17.615], [4.968, 2.662, 15.312], [0.889, 8.386, 23.774], [10.479, 4.426, 16.532], [2.664, 1.292, 20.164], [9.771, 3.002, 19.808], [5.446, 6.361, 12.824], [7.488, 4.773, 20.168], [0.889, 1.386, 23.774], [3.178, 1.922, 12.882], [6.14, 4.885, 23.772], [8.753, 5.974, 17.435], [3.942, 7.407, 17.787], [4.926, 7.878, 15.22], [8.658, 3.377, 18.194], [4.807, 3.782, 16.734], [8.003, 4.014, 15.676], [3.306, 7.845, 13.066], [8.94, 6.076, 10.278], [10.321, 6.837, 16.317], [2.93, 6.308, 14.683], [6.568, 0.279, 15.896], [8.962, 1.367, 15.721], [2.248, 8.525, 17.69], [5.617, 7.126, 16.825], [2.348, 8.938, 16.034], [5.35, 1.251, 11.623], [4.167, 0.345, 15.941], [9.994, 7.751, 19.46], [0.675, 6.498, 14.867], [6.259, 6.654, 18.717], [1.276, 1.245, 16.407], [4.982, 8.188, 13.311], [5.775, 10.233, 18.194], [9.783, 8.492, 16.082], [2.004, 3.65, 14.442]]}, "structure_after_r2SCAN": {"cell_angstrom": [10.5, 10.5, 29.0], "elements": "O Si O Si O O O O O O Si O Si O O O O Si O Si O O O Si O O Si O O O O Si Si Si O O Si O Si O O O O O O O Si Si Si O Si O Si Si O Si O O O O Si O Si Si O O O O O O Si O O Hf O O Hf Hf Hf Hf O Hf O O Hf O Hf Hf Hf Hf O Hf O O O Hf O O Hf Hf O O O O O O O O O O O Hf Hf O O O O O Hf O Hf Hf O Hf Hf O O O Hf O O O O O O O Hf O O O O O O O O O Ti O O Ti Ti Pm O O Ti Ti O O Pm O O O O Ti O O O", "tags": "01110011101001001010010001100110000011100011000111010000011110111111101121121222211212222111122112211222212212121121222121121112222112111112121111111111111111111111111", "positions_angstrom": [[3.092, 1.121, 7.592], [2.08, 9.337, 10.687], [4.975, 5.753, 10.21], [7.484, 8.8, 11.145], [2.183, 6.984, 5.801], [3.866, 6.94, 7.841], [1.738, 2.162, 9.647], [8.104, 7.305, 11.189], [3.261, 10.202, 11.369], [9.058, 6.115, 8.51], [4.082, 0.642, 12.372], [5.565, 9.463, 7.434], [1.804, 0.98, 8.558], [0.235, 6.274, 10.632], [3.583, 2.873, 5.778], [0.832, 9.074, 6.439], [10.391, 1.186, 11.321], [8.568, 6.41, 7.0], [1.813, 10.067, 9.286], [7.041, 9.083, 7.995], [3.903, 4.361, 8.075], [2.398, 7.836, 10.25], [1.005, 6.893, 8.113], [4.42, 4.039, 6.561], [9.868, 6.897, 6.11], [6.146, 8.884, 12.015], [6.979, 10.006, 16.939], [9.535, 0.22, 5.431], [8.294, 2.97, 8.061], [9.916, 3.327, 9.975], [7.315, 2.179, 13.207], [8.001, 0.454, 5.964], [0.483, 0.132, 6.166], [3.167, 1.306, 5.987], [6.786, 10.088, 5.226], [8.024, 4.979, 6.377], [2.493, 3.355, 12.795], [5.846, 3.826, 11.82], [6.531, 2.358, 11.81], [7.524, 7.674, 7.242], [7.779, 2.079, 5.785], [0.487, 0.898, 7.613], [7.124, 9.058, 9.584], [7.857, 8.664, 19.94], [7.997, 10.326, 7.493], [5.934, 3.531, 6.767], [3.774, 6.914, 6.197], [8.331, 3.218, 9.66], [0.565, 2.498, 10.705], [4.46, 10.297, 13.709], [7.532, 3.424, 6.709], [8.357, 10.329, 17.72], [3.947, 5.738, 8.948], [5.308, 9.598, 5.837], [4.627, 8.132, 5.485], [0.841, 7.464, 6.589], [4.285, 0.281, 5.419], [7.506, 2.127, 10.523], [8.614, 9.814, 11.731], [0.715, 9.243, 11.54], [10.118, 10.29, 12.079], [4.343, 5.45, 5.733], [1.457, 6.652, 9.654], [4.969, 5.162, 11.75], [7.805, 4.626, 10.244], [1.188, 3.399, 11.878], [3.467, 4.599, 12.331], [2.514, 5.457, 9.672], [10.424, 10.473, 13.653], [1.712, 0.873, 5.354], [9.003, 4.594, 16.715], [0.628, 9.927, 17.854], [3.827, 3.362, 21.543], [9.401, 9.942, 19.316], [2.64, 5.28, 19.883], [9.027, 8.608, 23.498], [10.466, 10.536, 15.569], [10.324, 3.357, 23.126], [2.413, 8.609, 22.025], [5.076, 3.357, 23.127], [6.548, 10.357, 21.735], [6.728, 3.245, 19.052], [5.203, 2.038, 19.654], [9.076, 6.856, 21.54], [7.393, 2.293, 15.155], [9.027, 1.61, 23.497], [10.324, 6.856, 23.125], [10.325, 10.356, 23.126], [7.661, 1.607, 22.022], [1.754, 3.588, 16.278], [2.444, 8.193, 19.794], [4.533, 7.09, 19.5], [3.192, 10.366, 18.055], [9.076, 10.356, 21.54], [3.778, 8.61, 23.501], [8.277, 6.77, 19.205], [10.476, 1.263, 19.531], [3.778, 5.114, 23.502], [2.412, 5.11, 22.026], [3.469, 3.419, 19.34], [5.122, 8.787, 20.05], [0.968, 5.107, 23.548], [3.778, 1.61, 23.5], [9.027, 5.109, 23.498], [1.299, 6.859, 21.737], [5.811, 5.492, 16.116], [9.078, 3.358, 21.539], [6.221, 8.606, 23.546], [1.261, 3.257, 18.477], [6.549, 3.357, 21.737], [6.436, 2.844, 17.154], [5.075, 10.356, 23.127], [1.582, 1.171, 18.274], [10.217, 5.272, 19.638], [6.22, 1.607, 23.548], [6.977, 8.451, 16.489], [1.298, 3.358, 21.738], [1.299, 10.359, 21.738], [7.662, 5.107, 22.022], [7.985, 1.918, 19.914], [2.411, 1.609, 22.026], [1.089, 6.698, 19.396], [1.304, 7.092, 17.419], [7.661, 8.608, 22.023], [4.567, 10.618, 19.529], [3.224, 4.906, 16.372], [5.011, 4.497, 18.726], [3.827, 10.358, 21.542], [5.075, 6.856, 23.126], [6.548, 6.857, 21.735], [3.827, 6.86, 21.542], [3.463, 2.572, 17.412], [5.045, 2.803, 15.125], [0.969, 8.608, 23.55], [10.59, 4.693, 16.344], [2.743, 1.515, 19.946], [9.875, 3.248, 19.599], [5.255, 6.291, 12.859], [7.601, 4.967, 19.94], [0.969, 1.607, 23.55], [3.149, 1.892, 12.863], [6.22, 5.106, 23.548], [8.806, 6.162, 17.23], [3.984, 7.652, 17.62], [4.748, 7.753, 15.067], [8.774, 3.574, 17.98], [4.939, 3.939, 16.534], [8.176, 4.132, 15.451], [3.248, 7.943, 12.871], [8.962, 6.032, 10.274], [10.465, 6.97, 16.032], [3.077, 6.134, 14.236], [6.595, 0.416, 15.64], [9.102, 1.403, 15.629], [2.31, 8.768, 17.397], [5.624, 7.225, 16.616], [2.312, 9.384, 15.807], [5.363, 1.255, 11.63], [4.25, 0.662, 15.844], [10.061, 7.985, 19.244], [0.926, 6.66, 14.655], [6.311, 6.857, 18.544], [1.402, 1.52, 16.224], [4.88, 8.286, 13.233], [5.681, 10.372, 17.847], [9.874, 8.618, 15.836], [2.053, 3.782, 14.296]]}, "notes_on_the_results": {"known_limit": "Where our DFT code holds a lanthanide's 4f shell in the core, it uses pslibrary's PAW files with an added f projector. That projector was set by agreement with VASP, so a repeat in VASP isn't wholly independent. "}, "run_times": ["melt and quench of 2 cells with the learned potential PET-MAD, 64 runs (167 atoms): 2,032 to 8,424 s each on 4 vCPUs (AMD EPYC, Intel Xeon).", "r²SCAN relaxation in our DFT code, 128 runs (167 atoms): 123 to 1,285 s each on 16 vCPUs (AMD EPYC, Intel Xeon).", "HSE06 single point in our DFT code, 4 runs (167 atoms): 502 to 1,219 s each on 16 vCPUs (AMD EPYC, Intel Xeon)."]}